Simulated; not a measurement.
{"formula": "Au6Zn8Sn", "space_group": "R-3", "property": "plasma frequency and Fermi velocity", "method": {"name": "r²SCAN", "program": "The DFT code and BoltzTraP2 26.3.1", "known_error": "In our tests on 28 metals, its plasma frequencies missed the measured ones by 13% in the median and were mostly too high, most of all in the magnets Fe and FeSn, at 1.7 and 2.6 times the measured."}, "notes": ["BoltzTraP2 interpolated the bands from 1050 irreducible k-points. The sums over the Fermi surface are at 300 K, without spin–orbit coupling. The plasma frequency is Drude's, unscreened. All electrons are taken to have one mean free path λ, which isn't calculated. Correlations that make electrons heavier are left out."], "structure": {"cell": {"a": 7.568, "c": 16.211}, "sites": [["Au", "18f", 0.0003, 0.3476, 0.9418], ["Zn", "6c", 0, 0, 0.3338], ["Zn", "18f", 0.0019, 0.6704, 0.8815], ["Sn", "3a", 0, 0, 0]], "relaxed_in": "r²SCAN", "starting_structure": "a calculated one from the Alexandria database"}, "values": {"plasma_frequency_eV": 5.14, "rms_fermi_velocity_1e5_m_per_s": 8.53, "resistivity_times_mean_free_path_1e-16_ohm_m2": 17.1, "lowest_plasma_frequency_eV": 4.62, "highest_plasma_frequency_eV": 5.38, "resistivity_times_mean_free_path_along_best_axis_1e-16_ohm_m2": 16.2, "resistivity_times_mean_free_path_along_worst_axis_1e-16_ohm_m2": 19.3}, "ground_state": {"method": "r²SCAN", "program": "dft", "energy_above_hull_meV_per_atom": 28, "magnetic_order": "none"}, "notes_on_the_results": {"notes": ["The plasma frequency is 5.38 eV in the ab plane and 4.62 along c, with a root mean square of 5.14. On their own k-mesh, these sums have 0.25 states per eV and atom at the Fermi level.", "The resistivity times λ is 16.2 × 10⁻¹⁶ Ω m² in the ab plane and 19.3 along c, with a harmonic mean of 17.1."]}, "run_times": {"this_property": ["r²SCAN single point with band energies, 8 runs (15 atoms, 162 k-points): from 12 s (bands at 134 k-points) to 93 s (bands at 525 k-points) on 16 vCPUs, summing to 6.3 min.", "BoltzTraP2, band interpolation and Boltzmann transport, 4 runs (15 atoms, 5 bands): from 7 s (56 irreducible k-points) to 17 s (1,050 irreducible k-points) on 4 vCPUs (AMD EPYC), summing to 46 s.", "Together these used 1.7 vCPU-hours."]}}